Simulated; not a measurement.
{"formula": "CdIr2F12", "space_group": "C2/c", "property": "orbital make-up of the electronic states", "method": {"name": "r²SCAN, with Löwdin's projections of the states", "program": "our DFT code", "known_error": "In our tests on 61 crystals, our DFT code and VASP agreed within 0.05 eV on a centre and 1 point on a share nine times in ten, but another choice of orbitals often changes a share by 10 to 60% of itself, and typically moves a centre by 0.1 eV, or by 0.3 for an early metal's d and 0.7 for a metal's p."}, "notes": ["Our DFT code projects the states on free atoms' orbitals, made orthogonal by Löwdin's method, and our own script averages over energy, so counts and shares are approximate.", "A shell's centre is the mean energy of the middle 80% of its filled states, over all its element's atoms, and its marks are the means around their 10% and 90% points. Its count includes its share of the bonds, so a formally empty shell has one too.", "What a shell has below the lowest energy that is counted, as in the 2s bands of N, O and F, is left out, so its count can be short.", "In our tests against measurement (in arXiv:1505.05245 and arXiv:2007.11150), r²SCAN put the d states of Zn and Cd 1.6 to 3.2 eV too high.", "Energies are from the valence-band top, and states are counted down to −12 eV, or −17 for Cd 4d. A shell may have gaps between its marks, so its centre is a mean and needn't be a level. Weight in a distant band can pull a mark far out, and the centre too.", "The shares of the highest filled and the lowest empty state are means over any states that are degenerate with them. Those within 0.3 eV can differ, since a flatter band nearby can outweigh that state.", "The rest of the states lies in shells that aren't named, such as most elements' outer s, or in no orbital, as between the atoms. Most metals' empty p shells aren't projected on, so their neighbours' counts and shares take in part of that weight.", "These states are calculated without spin–orbit coupling, which would split Ir 5d.", "The remaining notes are on the crystal's structure and ground state.", "The magnetic orders were compared without spin–orbit coupling, which is strong on Ir, and can change which is lowest.", "r²SCAN can choose the wrong magnetic order, or give one to a crystal that really has none."], "caution": "The crystal's structure or ground state is in some doubt; see the notes after the results.", "values": {"filled_shells": {"Cd 4d": {"electrons_per_atom": 10.0, "centre_eV": -6.89, "lower_mark_eV": -7.8, "upper_mark_eV": -4.8}, "Ir 5d": {"electrons_per_atom": 6.0, "centre_eV": -4.66, "lower_mark_eV": -7.7, "upper_mark_eV": -0.3}, "F 2p": {"electrons_per_atom": 5.5, "centre_eV": -4.25, "lower_mark_eV": -7.0, "upper_mark_eV": -2.4}}, "shares_within_0.3_eV_of_the_valence_band_top_percent": {"Ir 5d": 57, "F 2p": 41, "the rest": 2}, "shares_within_0.3_eV_of_the_conduction_band_bottom_percent": {"Ir 5d": 61, "F 2p": 37, "the rest": 1}, "shares_of_the_highest_filled_state_percent": {"Ir 5d": 55, "F 2p": 42, "Cd 4d": 1, "the rest": 2}, "shares_of_the_lowest_empty_state_percent": {"Ir 5d": 63, "F 2p": 35, "the rest": 2}}, "structure": {"cell": {"a": 11.071, "b": 9.213, "c": 9.454, "beta": 118.81}, "sites": [["Cd", "4e", 0, 0.2389, 0.25], ["Ir", "8f", 0.2504, 0.5002, 0.3526], ["F", "8f", 0.1244, 0.3656, 0.723], ["F", "8f", 0.1275, 0.4369, 0.4285], ["F", "8f", 0.1258, 0.1458, 0.5182], ["F", "8f", 0.1283, 0.0531, 0.2318], ["F", "8f", 0.1538, 0.3525, 0.191], ["F", "8f", 0.1519, 0.1332, 0.9816]], "relaxed_in": "r²SCAN", "starting_structure": "a guess, made by putting other elements into another crystal's structure, and relaxing or resizing it with learned potentials"}, "ground_state": {"method": "r²SCAN", "program": "our DFT code", "energy_above_hull_meV_per_atom": 0, "magnetic_order": "antiferromagnetic"}, "notes_on_the_results": {"notes": ["The remaining notes are on the crystal's structure and ground state.", "The crystal's relaxation moved far from the starting structure.", "Without a U, the gap in r²SCAN of a compound with moments on an open d shell can be several times too narrow.", "By the formula's charges, its Ir has four 5d electrons, and in an octahedron spin–orbit coupling usually leaves such an ion with no moment (J = 0). So the real crystal may well have no moments on Ir, and no order of them. In our tests K₂OsBr₆ and Ba₂YIrO₆ kept their moments even with the coupling, though both are really non-magnetic (Warzanowski et al., doi:10.1103/PhysRevB.108.125120, 2023; and Hammerath et al., arXiv:1707.06027, 2017)."]}, "run_times": {"this_property": ["Our DFT code, r²SCAN single point with density of states (30 atoms, 100 k-points, 567-point k-mesh for the density of states, spin-polarised): 11 min on 16 vCPUs (Intel Xeon)."]}}